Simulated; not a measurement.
{"material": "amorphous SiO₂/largely crystalline HfO₂ with an oxide layer of 50% Rb and 50% Ta", "family": "dipole layers between amorphous silica and largely crystalline hafnia", "design": {"dopant": "Rb", "codopant": "Ta", "share": 50}, "added_cations_1e14_per_cm2": {"Rb": 3.63, "Ta": 3.63}, "method": "Learned potentials made this structure. NEP89 quenched the two films, and PET-MAD relaxed them, and then, with every mass set to 25 u, melted the middle of the stack at 5000 K, held it at 3200 K for 4.5 ps, cooled it to 1400 K in 9 ps and then to 100 K, and relaxed it. r²SCAN at 500 eV (PAW, Γ point, dipole correction) then relaxed it for up to 12 steps, towards 0.12 eV/Å. Atoms tagged 0 stayed where the potentials put them, and those tagged 2 moved as one body. The undoped stacks' and crystalline oxides' values were calculated beforehand in the DFT code, with the same PAW files. A threshold shift is the vacuum step of a blank, which is the same stack with a layer of HfO₂, less this stack's.", "check_against_measurements": "This method missed its check: for six elements, differences between mean shifts were 0.32 V off, where 0.25 was allowed and predicting no change gives 0.44. That supports a large change's direction, and not its size. The other quantities are unchecked. No measured shift was compared for Rb.", "limits": "There is no silicon channel, gate metal or fixed charge, and the layer was put at the interface by hand. The potentials have no explicit long-range electrostatics. PET-MAD's energies favour large dipoles more than r²SCAN's do, so it probably exaggerates differences between layers. The slab's free faces can set its gap. The melt's height is fixed by an assumed volume for each oxide, which the added thickness mostly repeats.", "note": "This is one small glass. Its step scatters from glass to glass by 0.6 to 1.2 V, depending on the layer, so only the mean of many is a prediction. A state's shares are as the DFT code divides it among the atoms, and another division would give other shares.", "zero_of_the_shifts": "The blank only adds HfO₂ to HfO₂, which should shift nothing, yet its vacuum step lies 0.26 ± 0.05 V from that of the stack with no layer, for an unknown cause. So the zero of these shifts is unsure by about that much, and those from the blank were mostly more negative than the measured ones.", "threshold_shift_of_all_cells_V": {"mean": -1.18, "standard_error": 0.084, "cells": 128, "mean_from_the_stack_with_no_layer": -0.916}, "r2SCAN": {"vacuum_step_hafnia_less_silica_eV": 1.591, "slab_gap_eV": 2.76, "highest_filled_state_shares": {"O": 0.95, "Si": 0.0, "Hf": 0.05, "Rb": 0.0, "Ta": 0.0}, "lowest_empty_state_shares": {"O": 0.71, "Si": 0.26, "Hf": 0.0, "Rb": 0.03, "Ta": 0.0}, "threshold_shift_V": -2.821, "largest_force_left_eV_per_angstrom": 0.937, "dopants": {"Rb": {"effective_coordination_number": 5.55, "oxygen_bond_angstrom": 2.871, "share_of_its_oxygens_on_Si": 0.54, "share_of_its_oxygens_on_Hf": 0.29}, "Ta": {"effective_coordination_number": 4.62, "oxygen_bond_angstrom": 1.912, "share_of_its_oxygens_on_Si": 0.16, "share_of_its_oxygens_on_Hf": 0.58}}, "Si_O_Si_bridges": 46, "oxygens_on_one_Si": 4, "O_O_bonds": 0}, "structure_from_the_learned_potentials": {"cell_angstrom": [10.5, 10.5, 30.0], "elements": "O Si O O Si Si O O O O O Si O Si O Si O O Si O O O O Si Si O Si O Si O Si O O O Si Si O O Si O O O Si O Si O Si Si Si O O O Si Si O O O Si O O O O O O O Si O O O O O O O O O Hf Hf O O O O O O O O Hf O O O O O O O Hf O O O O O O Hf Hf O O O O Hf O Hf Hf O O O Hf Hf O O O O Hf O O O Hf O Hf O O O Hf Hf Hf O Hf O Hf O Hf Hf Hf Hf O O Hf O O O Rb O Rb Rb Rb O Ta O O O Ta O O Ta O Ta O", "tags": "10000011001001100010110110111100101010111001000100110000111000100000101021221112222212211222121221111221111112211112122111212222222222111122111111111111111111111111", "positions_angstrom": [[8.376, 9.479, 9.854], [5.124, 1.172, 6.446], [5.323, 3.706, 8.784], [8.865, 1.651, 6.149], [7.66, 2.62, 6.668], [10.136, 1.412, 7.119], [6.942, 4.0, 13.17], [4.052, 0.354, 10.602], [8.237, 4.099, 6.415], [4.528, 6.225, 8.79], [0.331, 8.526, 12.454], [8.641, 9.618, 8.276], [7.549, 8.554, 5.424], [3.03, 1.254, 13.7], [3.074, 2.332, 12.337], [0.167, 6.698, 8.81], [8.772, 8.165, 7.574], [3.753, 8.69, 9.251], [2.97, 10.071, 9.67], [9.89, 0.076, 7.997], [10.028, 4.323, 10.376], [1.948, 2.126, 14.556], [0.75, 8.021, 8.014], [9.825, 7.442, 11.79], [1.079, 9.979, 12.115], [2.434, 0.303, 8.31], [7.277, 8.757, 10.79], [8.216, 7.864, 11.815], [2.434, 3.351, 11.256], [3.386, 4.191, 10.211], [5.025, 7.752, 8.834], [9.002, 6.321, 5.605], [6.166, 1.808, 10.505], [10.246, 2.674, 8.147], [9.328, 1.745, 12.198], [6.013, 2.256, 8.981], [7.962, 1.393, 12.927], [3.163, 4.462, 7.386], [10.364, 2.814, 9.769], [1.576, 4.515, 12.047], [6.328, 9.806, 11.535], [3.552, 1.296, 6.066], [1.809, 5.321, 7.084], [10.434, 0.573, 12.436], [9.44, 5.14, 6.634], [1.423, 5.681, 8.637], [2.34, 0.419, 6.7], [10.46, 4.523, 11.974], [8.935, 7.883, 5.965], [7.305, 10.165, 7.551], [1.646, 9.826, 10.592], [9.862, 3.221, 12.71], [4.047, 4.688, 8.778], [1.264, 8.144, 6.464], [5.156, 1.198, 8.084], [0.493, 4.634, 6.364], [6.276, 7.79, 9.918], [5.423, 0.666, 11.425], [9.291, 1.87, 10.546], [9.471, 5.82, 8.111], [0.996, 1.225, 6.294], [10.416, 8.448, 5.561], [9.875, 5.962, 12.492], [2.024, 6.709, 6.218], [6.22, 2.295, 5.956], [6.49, 9.203, 6.503], [7.465, 2.416, 8.272], [5.609, 8.139, 7.358], [10.245, 7.196, 10.256], [2.268, 9.375, 6.177], [1.382, 2.513, 10.295], [5.518, 10.246, 5.768], [4.412, 5.028, 24.526], [5.634, 6.92, 18.869], [6.896, 10.277, 22.758], [8.371, 3.278, 24.145], [9.561, 6.786, 20.518], [5.681, 8.405, 20.906], [0.359, 5.209, 20.817], [1.646, 3.274, 22.759], [4.414, 8.526, 24.523], [6.893, 3.279, 22.763], [9.618, 3.286, 22.558], [4.414, 1.527, 24.523], [3.048, 8.593, 20.471], [5.781, 5.028, 23.053], [4.371, 10.28, 22.566], [5.718, 4.933, 20.853], [2.324, 2.951, 19.805], [1.646, 6.774, 22.762], [1.972, 1.522, 24.573], [9.666, 1.53, 24.511], [2.753, 9.332, 17.545], [0.532, 5.025, 23.045], [0.314, 8.474, 20.882], [7.226, 8.529, 24.574], [1.971, 5.022, 24.575], [7.732, 0.128, 19.531], [3.85, 0.56, 14.981], [5.399, 1.837, 20.641], [0.707, 1.806, 18.967], [0.536, 8.524, 23.042], [4.367, 6.78, 22.567], [3.116, 5.204, 20.84], [7.381, 3.104, 18.786], [5.039, 3.16, 14.982], [6.29, 1.439, 18.953], [0.067, 1.401, 20.823], [6.663, 8.698, 19.163], [0.536, 1.524, 23.042], [7.226, 1.527, 24.573], [9.537, 1.898, 17.926], [4.838, 1.999, 17.602], [9.517, 10.139, 20.452], [4.134, 3.48, 20.484], [1.972, 8.526, 24.573], [5.516, 10.091, 18.12], [6.895, 6.777, 22.763], [1.648, 10.275, 22.756], [1.694, 5.0, 19.381], [2.693, 4.334, 16.225], [6.623, 4.544, 16.937], [9.664, 5.03, 24.519], [8.538, 3.359, 16.928], [9.666, 8.526, 24.514], [8.372, 6.776, 24.146], [4.366, 3.283, 22.568], [9.619, 6.779, 22.557], [7.224, 5.027, 24.576], [3.117, 3.274, 24.152], [8.372, 10.276, 24.143], [5.783, 1.527, 23.051], [9.622, 10.278, 22.557], [3.118, 10.274, 24.149], [8.341, 8.375, 20.338], [6.535, 5.058, 18.98], [4.539, 4.365, 18.565], [4.186, 6.987, 20.418], [3.118, 6.774, 24.152], [5.784, 8.528, 23.051], [3.845, 0.382, 16.967], [0.189, 6.99, 18.722], [8.361, 5.864, 19.204], [1.754, 8.534, 19.067], [7.854, 8.102, 17.508], [1.998, 1.477, 17.253], [9.034, 5.324, 16.531], [7.104, 6.431, 14.626], [0.384, 10.181, 18.913], [7.227, 5.006, 10.615], [2.407, 7.273, 15.421], [9.385, 10.439, 15.894], [2.687, 6.669, 18.808], [4.706, 4.316, 16.496], [10.254, 7.842, 16.023], [7.544, 2.252, 15.582], [2.334, 10.37, 13.062], [1.398, 2.992, 16.173], [0.77, 3.788, 18.001], [5.238, 1.242, 12.916], [9.338, 6.976, 17.298], [10.157, 3.153, 15.61], [6.534, 2.475, 13.978], [4.714, 5.934, 15.772]]}, "structure_after_r2SCAN": {"cell_angstrom": [10.5, 10.5, 30.0], "elements": "O Si O O Si Si O O O O O Si O Si O Si O O Si O O O O Si Si O Si O Si O Si O O O Si Si O O Si O O O Si O Si O Si Si Si O O O Si Si O O O Si O O O O O O O Si O O O O O O O O O Hf Hf O O O O O O O O Hf O O O O O O O Hf O O O O O O Hf Hf O O O O Hf O Hf Hf O O O Hf Hf O O O O Hf O O O Hf O Hf O O O Hf Hf Hf O Hf O Hf O Hf Hf Hf Hf O O Hf O O O Rb O Rb Rb Rb O Ta O O O Ta O O Ta O Ta O", "tags": "10000011001001100010110110111100101010111001000100110000111000100000101021221112222212211222121221111221111112211112122111212222222222111122111111111111111111111111", "positions_angstrom": [[8.347, 9.513, 9.845], [5.124, 1.172, 6.446], [5.323, 3.706, 8.784], [8.865, 1.651, 6.149], [7.66, 2.62, 6.668], [10.136, 1.412, 7.119], [6.972, 4.206, 12.532], [4.017, 0.389, 10.612], [8.237, 4.099, 6.415], [4.528, 6.225, 8.79], [0.322, 8.459, 12.403], [8.641, 9.618, 8.276], [7.549, 8.554, 5.424], [2.485, 1.443, 13.712], [2.848, 2.432, 12.395], [0.167, 6.698, 8.81], [8.772, 8.165, 7.574], [3.753, 8.69, 9.251], [2.968, 10.072, 9.681], [9.89, 0.076, 7.997], [9.992, 4.361, 10.335], [1.234, 2.097, 14.482], [0.75, 8.021, 8.014], [9.763, 7.422, 11.776], [0.954, 9.946, 12.049], [2.434, 0.303, 8.31], [7.248, 8.801, 10.789], [8.178, 7.904, 11.793], [2.341, 3.435, 11.238], [3.362, 4.198, 10.195], [5.025, 7.752, 8.834], [9.002, 6.321, 5.605], [6.212, 1.734, 10.447], [10.246, 2.674, 8.147], [9.232, 1.737, 12.066], [6.013, 2.256, 8.981], [7.888, 1.48, 12.834], [3.163, 4.462, 7.386], [10.325, 2.852, 9.758], [1.498, 4.633, 11.966], [6.263, 9.803, 11.542], [3.552, 1.296, 6.066], [1.809, 5.321, 7.084], [10.219, 0.453, 12.204], [9.44, 5.14, 6.634], [1.423, 5.681, 8.637], [2.34, 0.419, 6.7], [10.38, 4.535, 11.961], [8.935, 7.883, 5.965], [7.305, 10.165, 7.551], [1.644, 9.782, 10.573], [9.907, 3.14, 12.584], [4.047, 4.688, 8.778], [1.264, 8.144, 6.464], [5.156, 1.198, 8.084], [0.493, 4.634, 6.364], [6.274, 7.825, 9.892], [5.407, 0.7, 11.425], [9.201, 1.907, 10.424], [9.471, 5.82, 8.111], [0.996, 1.225, 6.294], [10.416, 8.448, 5.561], [9.756, 5.953, 12.455], [2.024, 6.709, 6.218], [6.22, 2.295, 5.956], [6.49, 9.203, 6.503], [7.465, 2.416, 8.272], [5.609, 8.139, 7.358], [10.169, 7.201, 10.222], [2.268, 9.375, 6.177], [1.342, 2.557, 10.262], [5.518, 10.246, 5.768], [4.241, 5.791, 24.121], [5.46, 7.636, 18.425], [6.725, 11.039, 22.353], [8.2, 4.04, 23.74], [9.36, 7.553, 20.113], [5.516, 9.13, 20.489], [0.164, 5.985, 20.406], [1.476, 4.036, 22.354], [4.243, 9.288, 24.117], [6.722, 4.041, 22.358], [9.448, 4.048, 22.153], [4.244, 2.29, 24.118], [2.877, 9.342, 20.074], [5.61, 5.791, 22.648], [4.201, 11.042, 22.16], [5.6, 5.651, 20.386], [2.176, 3.671, 19.53], [1.476, 7.536, 22.356], [1.801, 2.284, 24.168], [9.495, 2.292, 24.106], [2.596, 9.959, 17.182], [0.362, 5.787, 22.639], [0.138, 9.218, 20.477], [7.055, 9.291, 24.169], [1.8, 5.784, 24.169], [7.717, 0.888, 18.944], [3.621, 1.094, 14.79], [5.328, 2.614, 20.184], [0.671, 2.546, 18.651], [0.365, 9.286, 22.637], [4.197, 7.542, 22.162], [3.013, 5.944, 20.454], [7.451, 3.813, 18.281], [5.074, 3.774, 14.473], [6.244, 2.194, 18.518], [-0.165, 2.194, 20.413], [6.513, 9.411, 18.779], [0.366, 2.286, 22.636], [7.056, 2.289, 24.168], [9.877, 2.748, 17.027], [4.912, 2.688, 17.04], [9.37, 10.884, 20.068], [4.021, 4.211, 20.117], [1.801, 9.288, 24.168], [5.31, 10.833, 17.924], [6.724, 7.539, 22.358], [1.478, 11.037, 22.351], [1.566, 5.736, 19.062], [2.588, 4.386, 15.571], [6.415, 5.148, 16.476], [9.494, 5.792, 24.114], [8.4, 4.148, 16.403], [9.496, 9.288, 24.109], [8.201, 7.538, 23.741], [4.196, 4.045, 22.163], [9.448, 7.541, 22.152], [7.054, 5.789, 24.171], [2.946, 4.036, 23.747], [8.202, 11.038, 23.738], [5.613, 2.289, 22.646], [9.451, 11.04, 22.152], [2.948, 11.036, 23.744], [8.152, 9.163, 19.99], [6.357, 5.79, 18.495], [4.368, 4.963, 18.131], [4.023, 7.752, 20.02], [2.948, 7.536, 23.747], [5.614, 9.29, 22.646], [3.681, 1.054, 16.765], [-0.051, 7.812, 18.301], [8.132, 6.68, 18.773], [1.553, 9.254, 18.701], [7.668, 8.921, 17.059], [2.048, 2.173, 17.159], [8.68, 6.138, 16.089], [6.674, 6.781, 14.183], [0.264, 10.974, 18.56], [7.358, 5.191, 10.162], [2.234, 7.978, 15.212], [9.104, 11.017, 15.484], [2.492, 7.397, 18.435], [4.506, 4.746, 16.09], [10.062, 8.528, 15.569], [7.542, 2.871, 15.174], [2.081, 10.454, 13.084], [1.0, 3.516, 15.866], [0.806, 4.618, 17.584], [5.286, 1.435, 12.81], [9.115, 7.752, 16.874], [10.073, 4.31, 15.017], [6.472, 2.87, 13.597], [4.335, 6.396, 15.433]]}, "run_times": ["melt and quench of 2 cells with the learned potential PET-MAD, 64 runs (164 atoms): 2,657 to 6,683 s each on 4 vCPUs (AMD EPYC, Intel Xeon).", "r²SCAN relaxation, 128 runs (164 atoms): 102 to 1,099 s each on 16 vCPUs (AMD EPYC, Intel Xeon).", "HSE06 single point, 4 runs (164 atoms): 450 to 1,037 s each on 16 vCPUs (AMD EPYC, Intel Xeon)."]}